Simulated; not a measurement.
{"material": "In₂Se₃-tet on HfS₂", "family": "stacked monolayers of unlike semiconductors", "design": {"first": "HfS2", "second": "In2Se3-tet"}, "what": "The band offsets of one monolayer on another. The barrier for an electron is the second sheet's conduction edge less the first's, and for a hole the first's valence edge less the second's. Where a sheet's two faces are of different elements, the one named last faces the other sheet. A polar sheet's free structure may be given either way up. No sheet's stability was tested. Structures are Cartesian, in Å.", "method": "Each free sheet is relaxed in r²SCAN+rVV10 within its structure type, after a rough relaxation in PBEsol. Its band edges against the vacuum are HSE06's, with r²SCAN's shift by spin–orbit coupling. A slightly strained common cell, relaxed in r²SCAN+rVV10, adds the dipole that joining makes. It stands for a twisted or incommensurate stack, on which the spacing and binding depend. The sheets' mixing of states and screening of each other are left out, as are excitons, and an alloy is one ordered cell. All is in VASP, without spin polarisation.", "check_against_measurements": {"summary": "No barrier for electrons was scored against a measurement in this family. Five between dichalcogenides of Mo, W or Pt were missed by 0.07 eV on average (Baranowski 2017, Li 2021, Catanzaro 2023, Zhao 2024, Zhang 2025). The one that was found for another sheet, from MoS₂ into BN, is converted from two measurements for holes that disagree (Xing 2020, Huberich 2026), and the calculation is 1.3 eV under their mean. The barrier for holes failed its check, mostly through doubtful measurements that it missed by up to 2.8 eV, as from WSe₂ into SnS₂ (Zribi 2019). It was 0.4 to 0.5 eV too small into BN from three dichalcogenides (Ulstrup 2019, Sushko 2020, Magorrian 2022), and 0.4 too large from MoSe₂ into PbI₂ (Xiao 2020). From WS₂ into GaS it is 0.97 eV, against 0.58 for stoichiometric GaS and 0.92 for a sulphur-poor film (Lu 2021). The least change below is a guess from those misses. No binding energy was checked.", "properties": {"barrier for electrons": {"bar": "unchecked", "least_change_taken_as_resolved": "0.6 eV"}}, "failed": {"barrier for holes": "an error in a change of 1.12 eV, against a bar of 0.35 and 1.07 for predicting no change, mostly through three doubtful measurements among nine"}}, "first": {"name": "HfS2", "formula": "HfS2", "structure_type": "octahedra, like CdI₂", "edges_against_the_facing_vacuum_eV": {"r2SCAN": {"valence": -6.692, "conduction": -5.065}, "HSE06": {"valence": -6.999, "conduction": -4.911}, "HSE06_with_spin_orbit_shift": {"valence": -6.925, "conduction": -4.918}}, "edges_in_this_cell's_zone": ["Γ", "M"], "gap_eV": 2.007, "least_direct_gap_eV": 2.883, "vacuum_rise_from_far_to_facing_side_eV": 0.0, "before_relaxing": {"symbols": ["S", "Hf", "S"], "cell": [[3.6465, 0.0, 0.0], [-1.82325, 3.157962, 0.0], [0.0, 0.0, 16.877623]], "positions": [[-0.0, 2.105308, 7.0], [0.0, 0.0, 8.438812], [1.82325, 1.052654, 9.877623]]}, "relaxed": {"symbols": ["S", "Hf", "S"], "cell": [[3.628752, 0.0, 0.0], [-1.814376, 3.142591, 0.0], [0.0, 0.0, 16.875097]], "positions": [[-0.0, 2.095061, 7.0], [-0.0, 0.0, 8.437548], [1.814376, 1.04753, 9.875097]]}}, "second": {"name": "In2Se3-tet", "formula": "In2Se3", "structure_type": "the polar α form, whose octahedral In is nearer the other sheet for oct, and whose tetrahedral In for tet", "edges_against_the_facing_vacuum_eV": {"r2SCAN": {"valence": -5.31, "conduction": -4.104}, "HSE06": {"valence": -5.556, "conduction": -3.999}, "HSE06_with_spin_orbit_shift": {"valence": -5.501, "conduction": -3.997}}, "edges_in_this_cell's_zone": ["Γ", "Γ"], "gap_eV": 1.504, "least_direct_gap_eV": 1.504, "vacuum_rise_from_far_to_facing_side_eV": -1.433, "before_relaxing": {"symbols": ["Se", "In", "Se", "In", "Se"], "cell": [[4.0348, 0.0, 0.0], [-2.0174, 3.494239, 0.0], [0.0, 0.0, 20.217328]], "positions": [[0.0, 0.0, 7.0], [0.0, 2.329493, 8.199109], [0.0, 2.329493, 10.819109], [2.0174, 1.164746, 12.018218], [0.0, 0.0, 13.217328]]}, "relaxed": {"symbols": ["Se", "In", "Se", "In", "Se"], "cell": [[4.032916, 0.0, 0.0], [-2.016458, 3.492607, 0.0], [0.0, 0.0, 20.744168]], "positions": [[0.0, 0.0, 7.0], [-0.0, 2.328405, 8.237844], [-0.0, 2.328405, 10.748834], [2.016458, 1.164202, 12.42927], [0.0, 0.0, 13.744168]]}}, "alignment": "type II, with electrons in HfS₂ and holes in In₂Se₃-tet, 0.69 eV apart", "barriers_from_first_into_second_eV": {"electron": 0.819, "hole": -1.322}, "stack": {"principal_strains": [[-0.0186, -0.0186], [0.0197, 0.0197]], "spacing_A": 3.375, "rigid_binding_meV_per_A2": 12.96, "rise_of_second_sheet_by_the_dipole_eV": -0.102, "before_relaxing": {"symbols": ["S", "Hf", "S", "S", "Hf", "S", "S", "Hf", "S", "S", "Hf", "S", "Se", "In", "Se", "In", "Se", "Se", "In", "Se", "In", "Se", "Se", "In", "Se", "In", "Se"], "cell": [[7.122661, 0.0, 0.0], [-3.56133, 6.168404, 0.0], [0.0, 0.0, 26.958265]], "positions": [[0.0, 2.056135, 7.0], [0.0, 0.0, 8.437548], [1.780665, 1.028067, 9.875097], [-1.780665, 5.140337, 7.0], [-1.780665, 3.084202, 8.437548], [0.0, 4.112269, 9.875097], [3.561331, 2.056135, 7.0], [3.56133, 0.0, 8.437548], [5.341996, 1.028067, 9.875097], [1.780666, 5.140337, 7.0], [1.780665, 3.084202, 8.437548], [3.561331, 4.112269, 9.875097], [0.31, 4.28227, 13.214097], [1.49711, 2.226135, 14.451941], [1.49711, 2.226135, 16.962931], [-0.87711, 2.226135, 18.643367], [0.31, 4.28227, 19.958265], [3.871331, 2.226135, 13.214097], [5.058441, 0.17, 14.451941], [5.058441, 0.17, 16.962931], [2.68422, 0.17, 18.643367], [3.871331, 2.226135, 19.958265], [0.31, 0.17, 13.214097], [-2.06422, 4.282269, 14.451941], [-2.06422, 4.282269, 16.962931], [2.68422, 4.28227, 18.643367], [0.31, 0.17, 19.958265]]}, "relaxed": {"symbols": ["S", "Hf", "S", "S", "Hf", "S", "S", "Hf", "S", "S", "Hf", "S", "Se", "In", "Se", "In", "Se", "Se", "In", "Se", "In", "Se", "Se", "In", "Se", "In", "Se"], "cell": [[7.122661, 0.0, 0.0], [-3.56133, 6.168404, 0.0], [0.0, 0.0, 26.976915]], "positions": [[-0.000359, 2.05241, 7.005106], [0.000426, 0.000117, 8.470657], [1.784793, 1.030419, 9.942697], [-1.784033, 5.141807, 7.005056], [-1.783649, 3.082324, 8.46789], [-0.002914, 4.110654, 9.916151], [3.561151, 2.055981, 7.0], [3.561526, 0.001657, 8.4678], [5.341838, 1.026987, 9.945947], [1.783511, 5.141903, 7.004996], [1.782358, 3.08356, 8.467984], [3.560478, 4.112357, 9.946391], [0.315038, 4.285315, 13.333768], [1.501136, 2.219131, 14.509703], [1.496615, 2.22363, 17.028745], [-0.878461, 2.225258, 18.692304], [0.308115, 4.2824, 19.974563], [3.87029, 2.225296, 13.300734], [5.062899, 0.176685, 14.510247], [5.058736, 0.172652, 17.028668], [2.682603, 0.171824, 18.692439], [3.871164, 2.226069, 19.976025], [0.308688, 0.168476, 13.303825], [-2.070208, 4.28205, 14.509717], [-2.064059, 4.28206, 17.028411], [2.68498, 4.282261, 18.693599], [0.310646, 0.170758, 19.976915]]}}, "run_times": ["r²SCAN+rVV10 relaxation of a free sheet in VASP, on 9×9 k-points (3 atoms): 265 s on 16 vCPUs (Intel Xeon).", "r²SCAN and HSE06 bands of a free sheet in VASP, on 18×18 k-points (3 atoms): 206 s on 16 vCPUs (Intel Xeon).", "r²SCAN bands of a free sheet with spin–orbit coupling in VASP, on 36×36 k-points (3 atoms): 525 s on 16 vCPUs (AMD EPYC).", "r²SCAN+rVV10 relaxation of a free sheet in VASP, on 8×8 k-points (5 atoms): 721 s on 16 vCPUs (AMD EPYC).", "r²SCAN and HSE06 bands of a free sheet in VASP, on 12×12 k-points (5 atoms): 525 s on 16 vCPUs (Intel Xeon).", "r²SCAN bands of a free sheet with spin–orbit coupling in VASP, on 24×24 k-points (5 atoms): 746 s on 16 vCPUs (AMD EPYC).", "r²SCAN+rVV10 search for the stack's spacing in VASP, on 3×3 k-points (27 atoms): 824 s on 16 vCPUs (AMD EPYC).", "r²SCAN+rVV10 relaxation of the stack in VASP, on 3×3 k-points (27 atoms): 1,127 s on 16 vCPUs (AMD EPYC).", "r²SCAN+rVV10 energy and dipole of the stack in VASP, on 3×3 k-points (27 atoms): 358 s on 16 vCPUs (AMD EPYC).", "r²SCAN+rVV10 energy and dipole of the stack's lower sheet in VASP, on 3×3 k-points (12 atoms): 215 s on 16 vCPUs (AMD EPYC).", "r²SCAN+rVV10 energy and dipole of the stack's upper sheet in VASP, on 3×3 k-points (15 atoms): 260 s on 16 vCPUs (AMD EPYC)."]}